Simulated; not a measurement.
{"formula": "SmTiO3Cl", "space_group": "C2/m", "property": "band gap", "method": {"name": "HSE06, without phonons or spin–orbit coupling", "program": "our DFT code"}, "notes": ["HSE06's band edges were sought on its k-mesh, at points where the ground state's bands lie at or near their edges, and where its own levels pointed to a narrower gap. So a place that symmetry doesn't fix is usually taken from those bands, and is only rough.", "Real 4f levels can lie within the gap, and absorb light below it.", "Coordinates of k are in the reciprocal axes of the conventional cell.", "The remaining notes are on the crystal's structure and ground state.", "Sm is calculated as trivalent, with its 4f electrons held in the core, so their moment and levels are left out. Its PAW file is pslibrary's, regenerated with an added f projector that was set by agreement with VASP."], "structure": {"cell": {"a": 9.767, "b": 3.945, "c": 10.098, "beta": 106.68}, "sites": [["Sm", "4i", 0.22, 0, 0.2055], ["Ti", "4i", 0.3794, 0, 0.5659], ["O", "4i", 0.1682, 0, 0.4385], ["O", "4i", 0.3519, 0, 0.7408], ["O", "4i", 0.4235, 0, 0.3793], ["Cl", "4i", 0.1124, 0, 0.9033]], "relaxed_in": "r²SCAN", "starting_structure": "a measured one from the Crystallography Open Database"}, "values": {"band_gap_eV": 4.98, "gap_type": "indirect, but nearly direct", "valence_top_at": "near k = (0.58, 0, −0.58)", "conduction_bottom_at": "zone-boundary point k = (1, 0, 0)", "least_direct_gap_eV": 5.0, "least_direct_gap_at": "near k = (0.58, 0, −0.58)"}, "ground_state": {"method": "r²SCAN", "program": "our DFT code", "energy_above_hull_meV_per_atom": 0, "band_gap_eV": 3.76, "magnetic_order_without_4f_moments": "none"}, "notes_on_the_results": {"on_the_method": {"known_error": "In our tests on 35 oxides of early transition metals to which it gave over 4 eV, HSE06's gap was always wider than the measured one, mostly an edge of absorption, by 1.0 eV on average."}}, "run_times": {"this_property": ["Our DFT code, HSE06 single point with band energies (12 atoms, 30 k-points, bands at 5 k-points): 37 s on 16 vCPUs (AMD EPYC)."]}}